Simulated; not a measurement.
{"formula": "Ag2Au9Zn4", "space_group": "P-3m1", "property": "Bader charges", "method": {"name": "r²SCAN, with Bader's analysis of the density", "program": "our DFT code", "known_error": "In our tests on over 100 crystals, our DFT code's and VASP's mean charges of an element differed by 0.01 e in the median, and by about 0.3 e at most, in perchlorates, where our DFT code's match a calculation with all the electrons."}, "notes": ["Sites are numbered by element in the order of the structure's list, and are given only where an element's atoms differ by 0.05 e or more.", "A Bader charge is not an oxidation state: in a salt it's usually smaller, and in an alloy it also counts how the atoms share the space.", "Our own script averages the atoms' charges, and gives any maximum of the density on a bond between two like atoms of a non-metal or metalloid to those atoms.", "Electrons between the atoms, as in an electride, count as an atom's unless the density has a maximum there.", "The values leave out spin–orbit coupling."], "caution": "The crystal's structure or ground state is in some doubt; see the notes after the results.", "values": {"mean_charges_e": {"Ag": 0.21, "Au": -0.33, "Zn": 0.64}, "charges_of_unlike_sites_e": {"Au1": -0.16, "Au2": -0.37, "Au3": -0.42, "Au4": -0.32, "Au5": -0.3}, "mean_basin_volumes_Å3": {"Ag": 17.5, "Au": 19.9, "Zn": 12.2}}, "structure": {"cell": {"a": 4.396, "c": 15.719}, "sites": [["Ag", "2d", "1/3", "2/3", 0.2661], ["Au", "1a", 0, 0, 0], ["Au", "2c", 0, 0, 0.1793], ["Au", "2c", 0, 0, 0.3571], ["Au", "2d", "1/3", "2/3", 0.0801], ["Au", "2d", "1/3", "2/3", 0.4504], ["Zn", "2d", "1/3", "2/3", 0.6174], ["Zn", "2d", "1/3", "2/3", 0.8743]], "relaxed_in": "r²SCAN", "starting_structure": "a calculated one from the Alexandria database"}, "ground_state": {"method": "r²SCAN", "program": "our DFT code", "energy_above_hull_meV_per_atom": 64, "magnetic_order": "none"}, "notes_on_the_results": {"notes": ["The remaining notes are on the crystal's structure and ground state.", "The crystal's relaxation moved far from the starting structure."]}, "run_times": {"this_property": ["Our DFT code, r²SCAN single point with Bader charges (15 atoms, 450 k-points): 35 s on 16 vCPUs (Intel Xeon)."]}}